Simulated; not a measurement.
{"material": "amorphous SiO₂/largely crystalline HfO₂ with an oxide layer of 75% Sm and 25% Ga", "family": "dipole layers between amorphous silica and largely crystalline hafnia", "design": {"dopant": "Sm", "codopant": "Ga", "share": 25}, "added_cations_1e14_per_cm2": {"Ga": 1.81, "Sm": 5.44}, "method": "Learned potentials made this structure. NEP89 quenched the two films, and PET-MAD relaxed them, and then, with every mass set to 25 u, melted the middle of the stack at 5000 K, held it at 3200 K for 4.5 ps, cooled it to 1400 K in 9 ps and then to 100 K, and relaxed it. r²SCAN in our DFT code at 500 eV (PAW, Γ point, dipole correction) then relaxed it for up to 12 steps, towards 0.12 eV/Å. Atoms tagged 0 stayed where the potentials put them, and those tagged 2 moved as one body. The undoped stacks' and crystalline oxides' values were calculated beforehand in our DFT code, with the same PAW files. A threshold shift is the vacuum step of a blank, which is the same stack with a layer of HfO₂, less this stack's. The learned potential is poor for open 4f shells, so it melted Y in place of Sm, and only the DFT relaxation tells the two apart. There Sm is trivalent, with its 4f electrons held in the core, so their levels are left out of the gap.", "check_against_measurements": "This method missed its check: for six elements, differences between mean shifts were 0.32 V off, where 0.25 was allowed and predicting no change gives 0.44. That supports a large change's direction, and not its size. The other quantities are unchecked. No measured shift was compared for Ga. No measured shift was compared for Sm.", "limits": "There is no silicon channel, gate metal or fixed charge, and the layer was put at the interface by hand. The potentials have no explicit long-range electrostatics. PET-MAD's energies favour large dipoles more than r²SCAN's do, so it probably exaggerates differences between layers. The slab's free faces can set its gap. The melt's height is fixed by an assumed volume for each oxide, which the added thickness mostly repeats.", "note": "This is one small glass. Its step scatters from glass to glass by 0.6 to 1.2 V, depending on the layer, so only the mean of many is a prediction. A state's shares are as our DFT code divides it among the atoms, and another division would give other shares.", "caution": "Some of these results are doubtful; see the notes after them.", "zero_of_the_shifts": "The blank only adds HfO₂ to HfO₂, which should shift nothing, yet its vacuum step lies 0.26 ± 0.05 V from that of the stack with no layer, for an unknown cause. So the zero of these shifts is unsure by about that much, and those from the blank were mostly more negative than the measured ones.", "threshold_shift_of_all_cells_V": {"mean": -0.354, "standard_error": 0.072, "cells": 126, "mean_from_the_stack_with_no_layer": -0.102}, "r2SCAN": {"vacuum_step_hafnia_less_silica_eV": -2.299, "slab_gap_eV": 3.958, "highest_filled_state_shares": {"O": 0.94, "Si": 0.02, "Hf": 0.0, "Sm": 0.04, "Ga": 0.0}, "lowest_empty_state_shares": {"O": 0.38, "Si": 0.0, "Hf": 0.61, "Sm": 0.0, "Ga": 0.0}, "threshold_shift_V": 0.522, "largest_force_left_eV_per_angstrom": 0.114, "dopants": {"Ga": {"effective_coordination_number": 4.37, "oxygen_bond_angstrom": 1.888, "share_of_its_oxygens_on_Si": 0.11, "share_of_its_oxygens_on_Hf": 0.89}, "Sm": {"effective_coordination_number": 5.85, "oxygen_bond_angstrom": 2.352, "share_of_its_oxygens_on_Si": 0.48, "share_of_its_oxygens_on_Hf": 0.79}}, "Si_O_Si_bridges": 40, "oxygens_on_one_Si": 17, "O_O_bonds": 0}, "structure_from_the_learned_potentials": {"cell_angstrom": [10.5, 10.5, 30.0], "elements": "O O Si O Si Si Si O O O O Si O O O O O O O Si O Si O Si O Si Si O O Si O Si O O O O O Si O O Si O Si Si O O Si O O O O Si Si O O O Si O Si O O O O O O O O Si O Si Si O O O O O Hf O O Hf Hf Hf O O Hf O O O O O Hf O O Hf Hf Hf Hf O O O O O Hf O Hf O O O Hf O O O O O O O Hf Hf Hf Hf Hf O Hf Hf O O O O O O Hf O O Hf O O O Hf O O Hf O O O Sm Ga O O Ga Sm O O O O Sm O O O Sm O O Sm Sm O", "tags": "10101110010010010110101010010010010000111011101000000100111001110110001011212111111121122221121212111121122121122222111111212111111121111221111111111111111111111111", "positions_angstrom": [[3.415, 1.241, 10.266], [4.858, 1.587, 7.93], [4.981, 6.882, 9.81], [4.294, 5.002, 7.008], [0.657, 4.365, 11.913], [3.044, 0.846, 11.814], [2.427, 8.691, 13.155], [9.667, 4.363, 6.413], [8.791, 8.791, 8.556], [1.037, 2.282, 15.79], [9.619, 6.216, 8.076], [8.195, 3.984, 7.034], [4.298, 5.965, 10.936], [8.882, 0.385, 5.462], [7.023, 5.058, 6.677], [10.363, 3.753, 10.617], [2.601, 3.229, 6.197], [3.376, 1.154, 15.887], [8.037, 2.581, 11.01], [2.325, 1.642, 6.298], [3.494, 8.91, 14.389], [7.65, 1.052, 6.307], [1.422, 6.287, 15.327], [9.894, 7.629, 8.812], [2.799, 9.718, 11.948], [5.708, 5.776, 7.265], [1.197, 8.036, 6.537], [0.064, 5.871, 12.196], [0.794, 8.129, 8.134], [0.125, 5.529, 6.982], [5.697, 8.155, 10.511], [8.999, 10.402, 8.562], [2.305, 1.253, 7.901], [2.574, 7.182, 12.553], [0.942, 1.291, 5.555], [7.701, 0.554, 7.859], [5.988, 5.991, 8.853], [3.509, 1.893, 8.807], [6.948, 0.009, 10.989], [8.151, 8.163, 11.428], [3.331, 5.784, 12.227], [0.524, 9.231, 5.684], [6.719, 8.951, 11.446], [2.571, 2.534, 16.351], [8.706, 6.719, 13.186], [8.339, 3.732, 8.63], [1.93, 5.87, 16.815], [3.242, 3.494, 8.817], [4.696, 9.592, 7.373], [5.389, 7.23, 6.604], [7.774, 2.646, 6.254], [4.857, 0.524, 6.672], [4.173, 8.086, 7.281], [8.308, 5.325, 10.856], [3.883, 7.493, 8.775], [3.593, 0.827, 5.689], [8.741, 3.864, 10.23], [0.924, 8.92, 13.803], [9.087, 6.642, 11.518], [1.544, 5.079, 7.642], [6.196, 0.616, 5.774], [8.932, 0.588, 12.644], [1.687, 1.523, 12.386], [10.086, 7.29, 10.358], [0.556, 6.672, 5.916], [9.291, 0.502, 10.021], [2.256, 4.595, 11.828], [10.387, 0.167, 6.041], [2.803, 8.039, 6.42], [2.924, 4.26, 7.412], [8.272, 0.96, 11.199], [10.269, 0.291, 7.652], [4.932, 2.757, 21.201], [8.459, 1.011, 21.712], [6.024, 4.541, 22.715], [10.23, 10.303, 19.744], [1.749, 6.287, 23.692], [4.911, 6.308, 21.248], [4.995, 9.57, 16.929], [1.625, 6.398, 19.893], [5.808, 9.802, 18.863], [4.846, 5.345, 15.405], [6.244, 7.902, 18.575], [8.426, 7.948, 21.631], [9.434, 1.038, 23.47], [7.715, 2.858, 20.206], [2.075, 1.177, 20.364], [6.022, 1.04, 22.722], [8.22, 2.788, 23.816], [3.079, 8.039, 23.653], [6.912, 6.293, 22.097], [1.805, 9.782, 17.7], [1.196, 4.484, 17.254], [1.749, 9.784, 23.695], [4.004, 8.05, 21.825], [6.913, 2.789, 22.097], [1.719, 3.064, 19.668], [8.218, 6.283, 23.812], [6.944, 5.68, 20.102], [0.394, 4.736, 20.02], [10.323, 2.35, 18.828], [9.04, 6.642, 18.82], [9.436, 4.539, 23.457], [3.967, 0.128, 19.092], [10.112, 3.243, 16.97], [3.075, 1.036, 23.643], [10.498, 2.78, 22.753], [3.184, 7.909, 19.864], [6.913, 9.79, 22.1], [8.485, 4.665, 21.761], [2.482, 6.308, 21.834], [8.218, 9.784, 23.822], [10.497, 6.286, 22.756], [10.496, 9.784, 22.765], [6.022, 8.04, 22.724], [0.709, 4.534, 24.529], [4.009, 4.523, 21.844], [3.843, 1.07, 21.684], [7.988, 0.233, 16.302], [8.71, 4.813, 19.71], [10.154, 5.784, 14.32], [8.447, 3.968, 17.94], [9.434, 8.039, 23.465], [9.163, 8.476, 19.646], [3.077, 4.54, 23.641], [8.894, 9.113, 17.686], [7.214, 0.759, 18.166], [2.604, 9.707, 21.805], [9.742, 10.365, 15.279], [6.218, 3.84, 14.976], [5.446, 9.074, 14.881], [5.08, 9.779, 21.08], [0.709, 1.039, 24.539], [8.681, 1.18, 19.64], [0.572, 8.054, 20.291], [7.464, 8.936, 15.483], [3.116, 4.748, 19.803], [1.748, 2.786, 23.69], [0.708, 8.033, 24.537], [7.544, 9.831, 20.127], [1.768, 9.749, 19.753], [6.289, 5.281, 17.121], [8.58, 2.202, 16.065], [2.495, 3.007, 21.779], [5.084, 6.092, 18.865], [3.45, 0.017, 17.309], [3.504, 3.603, 15.584], [4.19, 5.344, 13.521], [7.472, 3.944, 16.297], [0.146, 1.51, 13.774], [6.318, 0.598, 15.159], [0.151, 3.755, 13.366], [4.318, 1.274, 12.695], [6.367, 8.996, 13.037], [4.943, 2.101, 14.457], [3.561, 5.886, 16.978], [5.705, 7.143, 15.367], [2.61, 2.45, 17.974], [8.771, 8.902, 13.687], [9.141, 4.703, 15.642], [1.382, 6.963, 17.89], [0.594, 8.722, 16.097], [7.748, 7.215, 16.847], [9.534, 7.393, 15.455]]}, "structure_after_r2SCAN": {"cell_angstrom": [10.5, 10.5, 30.0], "elements": "O O Si O Si Si Si O O O O Si O O O O O O O Si O Si O Si O Si Si O O Si O Si O O O O O Si O O Si O Si Si O O Si O O O O Si Si O O O Si O Si O O O O O O O O Si O Si Si O O O O O Hf O O Hf Hf Hf O O Hf O O O O O Hf O O Hf Hf Hf Hf O O O O O Hf O Hf O O O Hf O O O O O O O Hf Hf Hf Hf Hf O Hf Hf O O O O O O Hf O O Hf O O O Hf O O Hf O O O Sm Ga O O Ga Sm O O O O Sm O O O Sm O O Sm Sm O", "tags": "10101110010010010110101010010010010000111011101000000100111001110110001011212111111121122221121212111121122121122222111111212111111121111221111111111111111111111111", "positions_angstrom": [[3.444, 1.249, 10.273], [4.858, 1.587, 7.93], [4.977, 6.878, 9.789], [4.294, 5.002, 7.008], [0.626, 4.41, 11.852], [3.205, 0.691, 11.785], [2.361, 8.652, 13.038], [9.667, 4.363, 6.413], [8.791, 8.791, 8.556], [0.966, 2.404, 15.764], [9.619, 6.216, 8.076], [8.195, 3.984, 7.034], [4.312, 5.941, 10.9], [8.882, 0.385, 5.462], [7.023, 5.058, 6.677], [10.319, 3.746, 10.598], [2.601, 3.229, 6.197], [3.272, 1.228, 15.778], [7.969, 2.594, 10.969], [2.325, 1.642, 6.298], [3.287, 8.972, 14.373], [7.65, 1.052, 6.307], [1.39, 6.271, 15.268], [9.894, 7.629, 8.812], [2.744, 9.612, 11.789], [5.708, 5.776, 7.265], [1.197, 8.036, 6.537], [0.029, 5.9, 12.154], [0.794, 8.129, 8.134], [0.125, 5.529, 6.982], [5.642, 8.178, 10.472], [8.999, 10.402, 8.562], [2.305, 1.253, 7.901], [2.599, 7.118, 12.562], [0.942, 1.291, 5.555], [7.701, 0.554, 7.859], [5.988, 5.991, 8.853], [3.509, 1.893, 8.807], [6.944, 0.004, 10.926], [8.08, 8.137, 11.372], [3.327, 5.726, 12.159], [0.524, 9.231, 5.684], [6.67, 8.962, 11.395], [2.514, 2.615, 16.284], [8.626, 6.676, 13.141], [8.339, 3.732, 8.63], [1.881, 5.898, 16.772], [3.242, 3.494, 8.817], [4.696, 9.592, 7.373], [5.389, 7.23, 6.604], [7.774, 2.646, 6.254], [4.857, 0.524, 6.672], [4.173, 8.086, 7.281], [8.264, 5.321, 10.826], [3.883, 7.493, 8.775], [3.593, 0.827, 5.689], [8.7, 3.866, 10.212], [0.82, 8.895, 13.567], [9.02, 6.646, 11.477], [1.544, 5.079, 7.642], [6.196, 0.616, 5.774], [8.899, 0.65, 12.593], [2.059, 1.512, 12.598], [10.058, 7.308, 10.361], [0.556, 6.672, 5.916], [9.296, 0.532, 10.009], [2.218, 4.603, 11.704], [10.387, 0.167, 6.041], [2.803, 8.039, 6.42], [2.924, 4.26, 7.412], [8.235, 0.983, 11.15], [10.269, 0.291, 7.652], [4.84, 2.867, 21.118], [8.378, 1.131, 21.626], [5.934, 4.651, 22.63], [10.132, 10.419, 19.649], [1.66, 6.397, 23.607], [4.827, 6.408, 21.194], [4.898, 9.707, 16.866], [1.519, 6.519, 19.824], [5.735, 9.914, 18.774], [4.791, 5.411, 15.312], [6.16, 8.021, 18.511], [8.337, 8.072, 21.551], [9.345, 1.148, 23.385], [7.605, 2.967, 20.116], [1.962, 1.304, 20.278], [5.933, 1.15, 22.638], [8.131, 2.898, 23.732], [2.989, 8.149, 23.569], [6.822, 6.403, 22.012], [1.764, 9.928, 17.672], [1.137, 4.548, 17.31], [1.66, 9.894, 23.611], [3.917, 8.158, 21.745], [6.823, 2.899, 22.013], [1.639, 3.193, 19.572], [8.129, 6.392, 23.728], [6.911, 5.826, 20.029], [0.307, 4.846, 20.002], [10.22, 2.482, 18.777], [9.031, 6.748, 18.782], [9.346, 4.649, 23.372], [3.927, 0.285, 19.082], [10.03, 3.333, 16.912], [2.985, 1.146, 23.558], [10.408, 2.89, 22.669], [3.106, 7.998, 19.791], [6.823, 9.9, 22.016], [8.389, 4.749, 21.685], [2.391, 6.42, 21.755], [8.128, 9.894, 23.738], [10.407, 6.396, 22.672], [10.407, 9.894, 22.68], [5.932, 8.15, 22.639], [0.62, 4.644, 24.445], [3.912, 4.628, 21.771], [3.753, 1.174, 21.572], [7.918, 0.288, 16.234], [8.658, 4.915, 19.646], [10.115, 5.814, 14.254], [8.367, 4.125, 17.862], [9.345, 8.149, 23.381], [9.06, 8.599, 19.577], [2.987, 4.65, 23.557], [8.694, 9.233, 17.664], [7.113, 0.886, 18.077], [2.509, 9.821, 21.72], [9.725, 10.416, 15.267], [6.183, 3.907, 14.875], [5.332, 9.208, 14.768], [4.99, 9.876, 21.026], [0.619, 1.149, 24.454], [8.578, 1.296, 19.546], [0.481, 8.173, 20.217], [7.346, 9.009, 15.411], [3.009, 4.851, 19.736], [1.659, 2.895, 23.605], [0.618, 8.143, 24.452], [7.446, 9.962, 20.056], [1.653, 9.876, 19.689], [6.202, 5.333, 16.99], [8.508, 2.265, 16.042], [2.403, 3.116, 21.702], [4.955, 6.179, 18.787], [3.392, 0.213, 17.302], [3.406, 3.71, 15.531], [4.178, 5.173, 13.409], [7.401, 3.97, 16.216], [0.21, 1.508, 13.71], [6.231, 0.701, 15.086], [0.176, 3.786, 13.31], [4.594, 0.806, 12.594], [6.295, 8.995, 12.975], [4.82, 2.205, 14.212], [3.503, 5.942, 16.888], [5.51, 7.252, 15.229], [2.589, 2.5, 17.905], [8.755, 8.939, 13.611], [9.088, 4.758, 15.566], [1.366, 7.049, 17.8], [0.79, 8.76, 15.919], [7.718, 7.24, 16.774], [9.555, 7.467, 15.367]]}, "notes_on_the_results": {"known_limit": "Where our DFT code holds a lanthanide's 4f shell in the core, it uses pslibrary's PAW files with an added f projector. That projector was set by agreement with VASP, so a repeat in VASP isn't wholly independent. "}, "run_times": ["melt and quench of 2 cells with the learned potential PET-MAD, 64 runs (164 atoms): 3,313 to 5,301 s each on 4 vCPUs (AMD EPYC, Intel Xeon).", "r²SCAN relaxation in our DFT code, 128 runs (164 atoms): 157 to 1,051 s each on 16 vCPUs (AMD EPYC, Intel Xeon).", "HSE06 single point in our DFT code, 4 runs (164 atoms): 526 to 1,251 s each on 16 vCPUs (AMD EPYC, Intel Xeon)."]}